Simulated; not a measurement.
{"defect": "a dangling bond on Ge, backed by three Ge", "passivant": "Cl", "place": "0.8 Å into the Ge from interface 1, Ge(001) under GeO₂", "stack": "GeO₂ on Ge(001)", "series": ["one dangling bond's passivants (at H98, a dangling bond on Ge, backed by three Ge) in a stack of GeO₂ on Ge(001), by the passivant", "Cl on the dangling bonds in a stack of GeO₂ on Ge(001)"], "model": "The clean cell has 193 atoms and is 11.4 × 11.4 Å in the plane. It repeats 18 Å of Ge and 11 Å of amorphous GeO₂, with no vacuum. In the plane the Ge has r²SCAN's lattice constant (a = 5.677 Å). The film is one small, fully bonded network of about 3.6 g/cm³, which stands in for the glass. The channel's atoms with one, two and three bonds to O number 4, 4 and 0 at interface 1, and 1, 4 and 3 at interface 2. The cell is one of 48 networks that were annealed by switching bonds under a model of springs, with six H atoms on chosen sorts of site. The learned potential PET-MAD relaxed the lowest, and r²SCAN chose among eight for a low energy, a clean gap, a small field in the channel and a usual density. The cell was aged until 47 anneals and pushes with PET-MAD proposed nothing that r²SCAN put 0.01 eV lower. r²SCAN then relaxed its atoms and its period. A real interface has many local structures, and this is only one.", "method": "Plane-wave PAW DFT in our DFT code, with waves that fade out about a cutoff of 510 eV and end at 561, the one k-point (¼, ¼, ¼) and 0.01 eV of Gaussian smearing. The meta-GGA r²SCAN and the screened hybrid HSE06 each relaxed all the atoms, at a fixed lattice. The learned potential PET-MAD, which knows no charge, relaxed 10 starts of the bare defect and 40 with the passivant, and proposed their forms. Rough neutral single points, and then the relaxed states' orbitals, suggested which charges could be stable with the Fermi level between about -1.6 and 1.6 eV on HSE06's scale below. No charge past ±4 was tried, nor past ±2 in a cell that differs from the clean one only by an O atom or an added H. r²SCAN relaxed the likeliest forms, and any that were built by rule, with the charge +1, 0 or −1 when bare and 0 with the passivant. In each charge that the passivated one held, it also relaxed any new form among the lowest two that another learned potential found from those forms and 32 or more distortions. For the passivated defect that search had two rounds, whose starts and forms are counted together, repeats included. The second had more and other distortions, and handed up to twice as many forms to r²SCAN. HSE06 relaxed the lowest of them, and further starts. Each charge's lowest state was then solved again with a free spin and a search for lower electronic states. A charge counts only if it stays at the defect, and its periodic images are removed by this study's own solution of Komsa and Pasquarello's model for layered dielectrics. The single points are only of the charges that HSE06 holds. So small a cell can't show a shallow level. A layer's band edges are calculated apart, in the same functional on a k-mesh, and lined up by the potential at its inner atoms. They are the bulk material's, and lack a thin layer's confinement, though a monolayer's are those of the lone sheet. A crystal's have r²SCAN's shift from spin–orbit coupling, which nothing else has, and a glass's lie in the tails of its bands. No energy has vibrations or temperature.", "known_errors": "Against 10 measured activation energies of H₂'s reaction with dangling bonds and of the H's loss, with zero-point terms, HSE06 was 0.35 eV off on average (16% of their size). That missed our marks, but beat predicting no change between like cases. The others' mean misses were: HISS 0.36 eV (17%), r²SCAN 0.39 eV (18%). At the Si and Ge of a channel, its barriers counted from H₂ in the gas were on average 0.33 eV too low (21%), and its energies to free an H atom 0.48 eV too high (18%). Some of the measured barriers count from H₂ dissolved in the oxide, which could move that first error by 0.1 eV (6%) either way. Those are all in Si, SiGe, SiC or SiO₂, and no other material's, passivant's or step's energy was checked. r²SCAN's anharmonic X–H stretches were on average 2.6% from 12 measured ones, some of them on free surfaces. That failed our check, as it did no better between like cases than predicting no change. Against 10 measured levels of dangling bonds at Si and SiC under SiO₂, HSE06 was 0.58 eV off on average (28% of the gap). That failed our check, as it did no better between like cases than predicting no change. On Si its +1/0 levels were on average 0.31 eV too low (28%), and its 0/−1 levels 0.13 eV too high (12%). On SiC those of a C adatom over a second-layer C, which may not be the measured centre, were 2.01 eV too high (62%). Against 46 measured levels of main-group defects in bulk crystals, placed in the middle of such stacks' channels, HSE06 gave a value for 43, and was 0.13 eV off on average (7% of the gap). That missed our marks, but beat predicting no change between like cases. Against 24 measured levels of transition metals placed likewise, HSE06 was 0.18 eV off on average (13% of the gap). That passed our check. Against 9 measured levels in insulators, which are less surely assigned, HSE06 gave a value for 7, and was 0.54 eV off on average (8% of the insulator's calculated gap), mostly too low. That missed our marks, but beat predicting no change between like cases. Against 36 measured valence offsets at insulators, HSE06 was 0.73 eV off on average (36% of their size), mostly too low. That missed our marks, but beat predicting no change between like cases. HSE06's isotropic hyperfine couplings were a median of 22% from 9 measured ones. That missed our marks, but beat predicting no change between like cases. This stack's HSE06 barrier for holes from Ge into amorphous GeO₂, as a mean over its interfaces, is 0.64 eV (16%) under the median of 3 laboratories' measurements, which span 0.9 eV. A 4×4 k-mesh moved r²SCAN's formation energies of seven defects by up to 0.03 eV (about 1%) in a stack on Si that is 12 Å wide, and a Si vacancy's by 0.18 eV (about 5%) in one of 11 Å. The search for forms had one round unless the method says two, and it can miss a lower one, above all in a glass. After one round, a harder search put some charge over 0.1 eV lower in r²SCAN in 18 of 70 random defects, by 0.55 eV on average (19% of those formation energies) and up to 1.3. After two, a third round did so in 8 of 50 others, by 0.47 eV on average (23% of those formation energies) and up to 1.0. A state with fewer than two unpaired electrons had our DFT code's light search for lower electronic states, and its standard one lowered none of 180 such states. In 139 defects, VASP's r²SCAN levels on the same structures differed by 0.02 eV on average (0.8% of the first layer's HSE06 gap). In 73 cases drawn at random, a wider search from another seed found a passivated form over 0.1 eV lower in r²SCAN for 21, by up to 3.44 eV (74% of its binding energy). In 69 cases, VASP's r²SCAN binding energy on the same structures differed by 0.03 eV on average (0.5%).", "notes": ["The stack was built round an H atom at this site, so a larger passivant may have less room than one that was there as the insulator grew.", "In each charge the search preferred forms in which the passivant stays as a cap on that atom. One with other bonds can be lower.", "Bare: At a level outside the gap of Ge, one of the two charges would in time give its carrier to those bands. It stays at the defect here, since this thin cell's gap is wider or its own atoms hold it.", "With the passivant: No other charge was run, as no form had an orbital at the defect that could take one in that range. This cell can't show a shallow level."], "conventions": "Edges, levels and orbitals count from each functional's own valence edge of Ge, where that layer comes nearest to the bare defect. A built-in field makes that edge vary with depth, which moves any energy that changes the charge. A binding energy is what it takes to remove the passivant, and a reaction energy is negative where passivation gives energy off. An energy at an edge or at mid-gap has the Fermi level there in Ge, and each defect in its lowest held charge. Atoms keep their numbers in the clean stack, added ones follow those, and z runs across the layers. Each near atom is at its periodic image nearest the defect, so a bond may cross the cell's edge. An IAO charge is an atom's charge in our DFT code's intrinsic atomic orbitals.", "band_edges_eV": {"HSE06": {"Ge": {"valence": 0.0, "conduction": 0.67}, "amorphous GeO₂": {"valence": -3.55, "conduction": 1.64}}, "HISS": {"Ge": {"valence": 0.0, "conduction": 0.93}, "amorphous GeO₂": {"valence": -4.05, "conduction": 2.23}}, "TASK": {"Ge": {"valence": 0.0, "conduction": 0.73}, "amorphous GeO₂": {"valence": -3.13, "conduction": 2.1}}, "r²SCAN": {"Ge": {"valence": 0.0, "conduction": 0.26}, "amorphous GeO₂": {"valence": -2.88, "conduction": 1.06}}, "G₀W₀ from HSE06, in the bulk crystal, on HSE06's scale, with no like correction to the defect's levels": {"known_error": "G₀W₀'s edges aren't shown to be better than the hybrids'.", "Ge": {"valence": -0.51, "conduction": 0.27}}}, "binding_energy_eV": {"against a free Cl atom": {"with both in charge 0": {"HSE06": 2.74, "HISS": 2.83, "r²SCAN": 2.9}, "at the valence edge": {"HSE06": 2.74, "HISS": 2.83, "r²SCAN": 2.76}, "at mid-gap": {"HSE06": 2.47, "HISS": 2.68, "r²SCAN": 2.62}, "at the conduction edge": {"HSE06": 2.14, "HISS": 2.22, "r²SCAN": 2.49}}}, "reaction_energy_at_mid-gap_eV": {"exchanging atoms with Cl₂ molecules": {"HSE06": -1.16, "HISS": -1.48, "r²SCAN": -1.33}, "from HCl, giving off 1/2 H₂": {"HSE06": -0.18, "HISS": -0.46, "r²SCAN": -0.36}}, "effect on the gap of Ge": {"bare, it has a deep level in the gap; with the passivant, it is neutral across the gap": ["HSE06", "HISS"], "bare, it has the charge −1 across the gap, as a fixed charge or an ionised acceptor; with the passivant, it is neutral across the gap": ["r²SCAN"]}, "lowest_held_charges_as_the_Fermi_level_rises_through_that_gap": {"bare": {"HSE06": ["0", "−1"], "HISS": ["0", "−1"], "TASK": ["−1"], "r²SCAN": ["−1"]}, "passivated": {"HSE06": ["0"], "HISS": ["0"], "r²SCAN": ["0"]}}, "charge_transition_levels_eV": {"bare": {"+1/0": {"HSE06": -0.39, "HISS": -0.3, "TASK": -0.68}, "0/−1": {"HSE06": 0.06, "HISS": 0.32, "TASK": -0.1, "r²SCAN": -0.14}}, "passivated": "No deep level was found."}, "agreement_of_the_functionals": {"spread_of_the_binding_energy_at_mid-gap": "0.21 eV, or 9% of HSE06's binding energy", "all_give_the_reaction_with_the_elements_one_sign": true, "all_give_one_effect_on_the_gap": false}, "bare_at_mid-gap_in_HSE06": [{"charge": "−1", "net_spin_moment_mu_B": 0, "atoms": [{"atom": "Ge93", "bonds_angstrom": {"Ge87": 2.465, "Ge97": 2.485, "Ge82": 2.522}, "bond_angles_degrees": [95.7, 97.2, 98.5], "iao_charge": -0.11, "iao_charge_in_the_clean_stack": 0.02}], "largest_move_of_a_host_atom_angstrom": {"within 5 Å": 0.53, "beyond": 0.05}, "localised_orbitals": [{"eV": -0.26, "spin": "both", "filling": 1.0, "share_on_the_near_atoms": 0.54, "largest_shares": {"Ge93": 0.27, "Ge97": 0.06, "Ge87": 0.06, "Ge92": 0.05}}], "included_correction_for_periodic_images_eV": 0.05}], "passivated_in_HSE06": [{"charge": "0", "net_spin_moment_mu_B": 0, "atoms": [{"atom": "Cl194", "bonds_angstrom": {"Ge93": 2.17}, "iao_charge": -0.25}, {"atom": "Ge93", "bonds_angstrom": {"Cl194": 2.17, "Ge87": 2.405, "Ge82": 2.455, "Ge97": 2.46}, "bond_angles_degrees": [99.1, 105.9, 108.2, 111.1, 112.9, 118.2], "iao_charge": 0.23, "iao_charge_in_the_clean_stack": 0.02}], "new_bonds_angstrom": {"Ge93–Cl194": 2.17}, "largest_move_of_a_host_atom_angstrom": {"within 5 Å": 0.96, "beyond": 0.72}, "included_correction_for_periodic_images_eV": 0.0, "near_atoms_angstrom": {"Cl194": [0.65, 0.53, 0.69], "Ge93": [-0.65, -0.53, -0.69], "Ge97": [-1.94, -1.86, 0.93], "Ge87": [0.82, -1.69, -2.2], "Ge82": [-2.01, 1.12, -1.89], "O134": [-2.57, -0.45, 1.79], "O150": [1.93, -2.78, 0.7], "O183": [-1.03, -2.76, 2.14], "Ge94": [2.43, 2.76, -0.71], "Ge96": [2.68, -2.54, -0.89], "O182": [2.61, 2.58, 1.02], "O139": [-0.82, 0.54, 3.85], "Ge78": [2.13, -0.19, -3.59], "O133": [1.57, 1.86, 3.6], "Ge127": [1.86, 3.15, 2.47], "O164": [0.3, 3.88, 2.08], "O192": [4.4, -0.03, 0.91], "Ge79": [-0.72, -3.17, -3.37], "Ge74": [-3.53, -0.28, -3.23]}}], "higher_forms_with_the_passivant": {"charge 0": {"HSE06": [{"eV_higher": 0.24, "net_spin_moment_mu_B": 0, "new_bonds_angstrom": {"Ge86–O182": 1.78, "Ge93–Cl194": 2.18, "Ge94–Ge127": 2.47}, "broken_bonds_angstrom": {"Ge86–Ge94": 3.14, "Ge127–O182": 3.66}}], "r²SCAN": [{"eV_higher": 0.14, "net_spin_moment_mu_B": 0, "new_bonds_angstrom": {"Ge86–O182": 1.79, "Ge93–Cl194": 2.18, "Ge94–Ge127": 2.47}, "broken_bonds_angstrom": {"Ge86–Ge94": 3.14, "Ge127–O182": 3.67}}, {"eV_higher": 0.75, "net_spin_moment_mu_B": 0, "new_bonds_angstrom": {"Ge92–O134": 1.76, "Ge93–Cl194": 2.19, "Ge97–Ge118": 2.46}, "broken_bonds_angstrom": {"Ge92–Ge97": 3.29, "Ge118–O134": 3.44}}]}}, "run_times": ["r²SCAN relaxation in our DFT code, 8 runs (192 to 193 atoms): 115 to 343 s each on 16 vCPUs (AMD EPYC).", "search of the defect's forms with the learned potential PET-MAD, 3 runs (192 to 193 atoms): 100 to 170 s each on 16 vCPUs (AMD EPYC, Intel Xeon).", "r²SCAN single point with a search for lower states in our DFT code, 4 runs (192 to 193 atoms): 159 to 509 s each on 16 vCPUs (AMD EPYC).", "r²SCAN rough single points on the proposed forms in our DFT code, 3 runs (192 to 193 atoms): 92 to 194 s each on 16 vCPUs (AMD EPYC, AMD EPYC 9755, Intel Xeon).", "HSE06 relaxation in our DFT code (193 atoms): 317 s on 32 vCPUs (AMD EPYC).", "HSE06 single point with a search for lower states in our DFT code, 3 runs (192 to 193 atoms): 44 to 48 s each on one H200.", "HSE06 relaxation in our DFT code, 2 runs (192 atoms): 18 to 29 s each on one H200.", "HSE06 relaxation in our DFT code, 3 runs (192 to 193 atoms): 17 to 25 s each on one H100.", "HSE06 single point with a search for lower states in our DFT code, 2 runs (192 to 193 atoms): 44 to 49 s each on one H100.", "HISS single point with a search for lower states in our DFT code, 2 runs (192 to 193 atoms): 57 to 79 s each on one H100.", "HISS single point with a search for lower states in our DFT code, 3 runs (192 to 193 atoms): 57 to 104 s each on one H200.", "TASK single point with a search for lower states in our DFT code, 4 runs (192 to 193 atoms): 150 to 409 s each on 16 vCPUs (AMD EPYC).", "r²SCAN relaxation in our DFT code, 6 runs (193 atoms): 14 to 27 s each on one H100.", "relaxations with a learned potential, and not DFT, 2 runs (193 atoms): 4 to 7 s each on one shared H100.", "r²SCAN single point with a search for lower states in our DFT code (193 atoms): 13 s on one H100."]}